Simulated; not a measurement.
{"formula": "LiBeP", "space_group": "P4/nmm", "property": "large polarons", "method": {"name": "r²SCAN, by Fröhlich's model and Feynman's solution of it, from the band masses, the Born charges and the vibrations at Γ", "program": "dft", "known_error": "In our tests on six simple semiconductors and halides, the electrons' coupling lay within 20% of the value that follows from measurements in five (listed by Devreese, arXiv:cond-mat/0004497) and was half of it in CuCl (whose measured phonon we took from memory), and holes, edges of d or f bands and compounds of Pb, Bi or Po weren't tested."}, "notes": ["Masses are in electron masses, at the polar phonons' energy from each band edge, and α is the Fröhlich coupling. The model leaves out short-range forces, which can trap a carrier whatever its α.", "Here k is in the reciprocal vectors of the cell that is given.", "The remaining notes are on the crystal's structure and ground state.", "The gap in r²SCAN is typically 20 to 30% too narrow, by our tests."], "structure": {"origin_choice": 2, "cell": {"a": 3.608, "c": 6.003}, "sites": [["Li", "2c", 0.25, 0.25, 0.3535], ["Be", "2a", 0.75, 0.25, 0], ["P", "2c", 0.25, 0.25, 0.783]], "relaxed_in": "r²SCAN", "starting_structure": "a measured one from the Crystallography Open Database"}, "values": {"electron_frohlich_coupling": 0.638, "electron_polaron_binding_meV": 34, "electron_polaron_mass_m_e": 0.38, "hole_frohlich_coupling": 0.791, "hole_polaron_binding_meV": 43, "hole_polaron_mass_m_e": 0.48, "mean_longitudinal_polar_phonon_meV": 54}, "ground_state": {"method": "r²SCAN", "program": "dft", "energy_above_hull_meV_per_atom": 0, "magnetic_order": "none"}, "notes_on_the_results": {"notes": ["ε∞ is 7.49 and ε₀ is 14.6, and 1/ε∞ − 1/ε₀, as a mean over directions, is 0.0645. The longitudinal polar modes that screen most lie between 32 and 66 meV.", "Electrons, at Z: the conductivity mass is 0.33, and α uses ⟨√m⟩² = 0.38. Summed over the polar modes, α is 0.64, and with a mean phonon of 54 meV the length √(ħ/2mω) is 13.7 Å. The polaron is bound by 34.5 meV, and its mass is 0.38. With the band's anisotropy, the coupling is taken to add to the polaron's mass as α = 0.75 would in a round band. By direction and band, the masses run from about 0.23 to 1.4 or more, so one mass stands for them only roughly.", "Holes, at a point near k = (0.12, 0, 0): the conductivity mass is 0.38, and α uses ⟨√m⟩² = 0.58. Summed over the polar modes, α is 0.79, and with a mean phonon of 54 meV the length √(ħ/2mω) is 11.0 Å. The polaron is bound by 42.9 meV, and its mass is 0.48. With the band's anisotropy, the coupling is taken to add to the polaron's mass as α = 1.21 would in a round band. By direction and band, the masses run from about 0.15 to 2.9 or more, so one mass stands for them only roughly."]}, "run_times": {"this_property": ["r²SCAN DFPT Γ-point phonons, permittivity and Born charges with their ground state (6 atoms, 192 k-points, 600-point k-mesh for the density and further k-points of its own for the field's response): 35 s on 4 vCPUs (AMD EPYC).", "r²SCAN single point with band energies, 2 runs (6 atoms, 128 k-points): 7 s (bands at 49 k-points) and 7 s (bands at 98 k-points) on 4 vCPUs (AMD EPYC).", "Together these used 3.3 vCPU-minutes."]}}